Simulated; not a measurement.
{"formula": "Cu4Si", "space_group": "I4/m", "property": "Bader charges", "method": {"name": "r²SCAN, with Bader's analysis of the density", "program": "our DFT code", "known_error": "In our tests on over 100 crystals, our DFT code's and VASP's mean charges of an element differed by 0.01 e in the median, and by about 0.3 e at most, in perchlorates, where our DFT code's match a calculation with all the electrons."}, "notes": ["A Bader charge is not an oxidation state: in a salt it's usually smaller, and in an alloy it also counts how the atoms share the space.", "Our own script averages the atoms' charges, and gives any maximum of the density on a bond between two like atoms of a non-metal or metalloid to those atoms.", "Electrons between the atoms, as in an electride, count as an atom's unless the density has a maximum there."], "structure": {"cell": {"a": 5.626, "c": 3.653}, "sites": [["Cu", "8h", 0.1988, 0.3923, 0], ["Si", "2a", 0, 0, 0]], "relaxed_in": "r²SCAN", "starting_structure": "a calculated one from the Alexandria database"}, "values": {"mean_charges_e": {"Cu": -0.01, "Si": 0.05}, "mean_basin_volumes_Å3": {"Cu": 11.2, "Si": 13.2}}, "ground_state": {"method": "r²SCAN", "program": "our DFT code", "energy_above_hull_meV_per_atom": 32, "magnetic_order": "none"}, "notes_on_the_results": {"notes": ["The remaining notes are on the crystal's structure and ground state.", "The crystal lies 32 meV per atom above another structure of this formula, one from our own calculations in space group P2_13."]}, "run_times": {"this_property": ["Our DFT code, r²SCAN single point with Bader charges (5 atoms, 2,048 k-points): 22 s on 4 vCPUs (AMD EPYC)."]}}